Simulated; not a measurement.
{"formula": "CaCu4Ga8", "space_group": "I4/mmm", "property": "optical response and colour of a metal", "method": {"name": "r²SCAN", "program": "dft", "known_error": "In our tests on 21 metals, its reflectance near 633 nm missed the measured one by 4 percentage points in the median, but by 19 to 28 in copper, TiN and AuAl₂, and in an earlier test by 38 in VN."}, "notes": ["The spectrum is that of independent particles, without local fields or spin–orbit coupling. The free electrons' damping isn't calculated, but taken as 0.1 eV. The transitions between bands are smeared by 0.1 eV, and their lifetimes, which would smooth peaks and dips, are left out.", "A reflectance is a flat surface's at normal incidence, and the colour is that of its mirror reflection in daylight. They and ε are means over polarisations. The film is free-standing and has that mean ε, and the sunlight is AM1.5G. The sphere is far smaller than the wavelength, and a value for a range is a mean over photon energy.", "r²SCAN puts the filled d bands of Cu too high, so any transitions from them begin too low, in a true metal by some tenths of an eV.", "The lowest plasmon is taken as the first energy at which ε₁ rises through zero with an ε₂ under 2, or under 5 if that zero is sharp. The strongest peak of energy loss can lie far higher. Over 8 eV ε₁ often grazes zero, so the plasmon can be many eV wide, and another zero could have counted. Its energy hasn't been tested against measurement."], "values": {"unscreened_plasma_energy_of_free_electrons_eV": 5.52, "least_unscreened_plasma_energy_over_polarisations_eV": 5.45, "polarisation_of_plasmon_and_onset": "none, as they are those of the mean ε", "lowest_plasmon_eV": 14.44, "interband_onset_eV": null, "reflectance_percent": {"450 nm": 72, "550 nm": 74, "633 nm": 75, "650 nm": 76}, "permittivity_at_633_nm": {"ε1": -24, "ε2": 34}, "interband_ε2": {"0.5 eV": 104, "0.75 eV": 72, "1 eV": 62, "1.25 eV": 63, "1.5 eV": 58, "2 eV": 32, "3 eV": 16, "5 eV": 5.9}, "plasmonic_quality_−ε1/ε2_at_633_nm": 0.7, "colour_CIELAB": {"L*": 89, "a*": 0, "b*": 2, "C*": 2}, "sunlight_absorbed_by_an_opaque_piece_percent": 26, "daylight_through_a_10_nm_film_percent": 12, "width_of_hyperbolic_range_eV": 0.0, "absorption_of_a_small_sphere_in_water_um2_per_um3": {"400 to 700 nm": 8.6, "700 to 1350 nm": 2.3}, "mean_interband_ε2_from_800_to_2500_nm": 68}, "structure": {"cell": {"a": 8.777, "c": 5.178}, "sites": [["Ca", "2a", 0, 0, 0], ["Cu", "8f", 0.25, 0.25, 0.25], ["Ga", "8i", 0.3466, 0, 0], ["Ga", "8j", 0.2798, 0.5, 0]], "relaxed_in": "r²SCAN", "starting_structure": "a calculated one from the Alexandria database"}, "ground_state": {"method": "r²SCAN", "program": "dft", "energy_above_hull_meV_per_atom": 51, "magnetic_order": "none"}, "notes_on_the_results": {"notes": ["The free electrons' plasma energy is 5.52 eV (5.4 across c and 5.7 along c). With the transitions between bands, the lowest plasmon lies at 14.44 eV, where the mean ε₁ rises through zero and ε₂, with the free electrons' part, is 0.41.", "The mean ε₂ of the transitions between bands is already over 1 at 0.3 eV, the lowest energy that is looked at, so no onset is given. A clear window, in which it stays under 1 just above the plasmon, is looked for only where the plasmon lies under 5 eV.", "The absorption of a small sphere of it in water has no strong, clear peak between 0.5 and 5 eV, but rises to 79 μm² per μm³ by 5 eV. The sphere's plasmon needs ε₁ near −3.5 and a small ε₂."]}, "run_times": {"this_property": ["r²SCAN single point with independent-particle optics (13 atoms, 320 k-points, 80-point k-mesh for the optics, 163 bands, k·p interpolation between the k-points): 98 s on 4 vCPUs (AMD EPYC)."]}}